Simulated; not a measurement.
{"formula": "BaTeO3", "space_group": "P2_1/m", "property": "orbital make-up of the electronic states", "method": {"name": "r²SCAN, with Löwdin's projections of the states", "program": "our DFT code", "known_error": "In our tests on 61 crystals, our DFT code and VASP agreed within 0.05 eV on a centre and 1 point on a share nine times in ten, but another choice of orbitals often changes a share by 10 to 60% of itself, and typically moves a centre by 0.1 eV, or by 0.3 for an early metal's d and 0.7 for a metal's p."}, "notes": ["Our DFT code projects the states on free atoms' orbitals, made orthogonal by Löwdin's method, and our own script averages over energy, so counts and shares are approximate.", "A shell's centre is the mean energy of the middle 80% of its filled states, over all its element's atoms, and its marks are the means around their 10% and 90% points. Its count includes its share of the bonds, so a formally empty shell has one too.", "What a shell has below the lowest energy that is counted, as in the 2s bands of N, O and F, is left out, so its count can be short.", "Energies are from the valence-band top, and states are counted down to −12 eV, or −17 for Ba 5p and Te 5s. A shell may have gaps between its marks, so its centre is a mean and needn't be a level. Weight in a distant band can pull a mark far out, and the centre too.", "The shares of the highest filled and the lowest empty state are means over any states that are degenerate with them. Those within 0.3 eV can differ, since a flatter band nearby can outweigh that state.", "The rest of the states lies in shells that aren't named, such as most elements' outer s, or in no orbital, as between the atoms. Most metals' empty p shells aren't projected on, so their neighbours' counts and shares take in part of that weight.", "The empty d shell of Ba is projected on for the shares, and not for the counts.", "The d shell of Ba is wide enough to take in part of the neighbours' states, so its weight in the filled states can be too high.", "These states are calculated without spin–orbit coupling, which would split Ba 5p and Te 5p.", "The remaining notes are on the crystal's structure and ground state.", "The gap in r²SCAN is typically 20 to 30% too narrow, by our tests."], "values": {"filled_shells": {"Ba 5p": {"electrons_per_atom": 5.9, "centre_eV": -10.68, "lower_mark_eV": -10.8, "upper_mark_eV": -10.0}, "Te 5s": {"electrons_per_atom": 1.2, "centre_eV": -7.98, "lower_mark_eV": -9.8, "upper_mark_eV": -0.9}, "Te 5p": {"electrons_per_atom": 2.0, "centre_eV": -3.98, "lower_mark_eV": -5.8, "upper_mark_eV": -1.3}, "O 2p": {"electrons_per_atom": 5.1, "centre_eV": -2.11, "lower_mark_eV": -5.1, "upper_mark_eV": -0.8}}, "shares_within_0.3_eV_of_the_valence_band_top_percent": {"O 2p": 68, "Te 5p": 15, "Te 5s": 10, "Ba 5d": 4, "the rest": 4}, "shares_within_0.3_eV_of_the_conduction_band_bottom_percent": {"Te 5p": 47, "O 2p": 31, "Ba 5d": 7, "the rest": 15}, "shares_of_the_highest_filled_state_percent": {"O 2p": 71, "Te 5p": 13, "Te 5s": 9, "Ba 5d": 3, "the rest": 4}, "shares_of_the_lowest_empty_state_percent": {"Te 5p": 46, "O 2p": 32, "Ba 5d": 7, "the rest": 15}}, "structure": {"cell": {"a": 4.636, "b": 5.939, "c": 7.103, "beta": 106.33}, "sites": [["Ba", "2e", 0.1607, 0.25, 0.3108], ["Te", "2e", 0.4292, 0.25, 0.8507], ["O", "2e", 0.8456, 0.25, 0.8875], ["O", "4f", 0.3224, 0.0124, 0.6721]], "relaxed_in": "r²SCAN", "starting_structure": "a measured one from the Crystallography Open Database"}, "ground_state": {"method": "r²SCAN", "program": "our DFT code", "energy_above_hull_meV_per_atom": 0, "magnetic_order": "none"}, "notes_on_the_results": {"notes": ["The highest energy at which Ba 5p holds most of the states is −10.50 eV, and the next band begins 0.90 eV above that."]}, "run_times": {"this_property": ["Our DFT code, r²SCAN single point with density of states, 2 runs (10 atoms, 120 k-points, 1,040-point k-mesh for the density of states): 15 to 33 s each on 16 vCPUs (AMD EPYC).", "Of these, the runs added for the analysis of the shells used 8.8 vCPU-minutes.", "Of these, the runs added for the analysis of the band edges used 4.0 vCPU-minutes."]}}